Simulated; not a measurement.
{"formula": "AgMn2Cl6", "space_group": "P-31m", "property": "optical response and colour of a metal", "method": {"name": "r²SCAN+U (U = 1.7 eV on Mn)", "program": "dft", "known_error": "In our tests on 21 metals, its reflectance near 633 nm missed the measured one by 4 percentage points in the median, but by 19 to 28 in copper, TiN and AuAl₂, and in an earlier test by 38 in VN."}, "notes": ["The spectrum is that of independent particles, without local fields or spin–orbit coupling. The free electrons' damping isn't calculated, but taken as 0.1 eV. The transitions between bands are smeared by 0.1 eV, and their lifetimes, which would smooth peaks and dips, are left out.", "A reflectance is a flat surface's at normal incidence, and the colour is that of its mirror reflection in daylight. They and ε are means over polarisations. The film is free-standing and has that mean ε, and the sunlight is AM1.5G. The sphere is far smaller than the wavelength, and a value for a range is a mean over photon energy. The dip is the lowest clear local minimum from 390 to 750 nm, and its place is only rough.", "These are the figures of the magnetic order that is given, and can change much with that order. The plasma energy and colour can be far off if the moments are false.", "The lowest plasmon is taken as the first energy at which ε₁ rises through zero with an ε₂ under 2, or under 5 if that zero is sharp. The strongest peak of energy loss can lie far higher.", "The remaining notes are on the crystal's structure and ground state.", "r²SCAN+U can choose the wrong magnetic order, or give one to a crystal that really has none."], "caution": "The crystal's structure or ground state is in some doubt; see the notes after the results.", "values": {"unscreened_plasma_energy_of_free_electrons_eV": 1.46, "least_unscreened_plasma_energy_over_polarisations_eV": 1.38, "polarisation_of_plasmon_and_onset": "along c", "lowest_plasmon_eV": 1.24, "interband_onset_eV": null, "width_of_clear_window_above_plasmon_eV": 0.0, "reflectance_percent": {"450 nm": 7, "550 nm": 7, "633 nm": 6, "650 nm": 5}, "permittivity_at_633_nm": {"ε1": 2.4, "ε2": 0.66}, "dip_in_reflectance": {"wavelength_nm": 740, "reflectance_percent": 2}, "interband_ε2": {"0.5 eV": 18, "0.75 eV": 2.9, "1 eV": 1.0, "1.25 eV": 2.3, "1.5 eV": 1.2, "2 eV": 0.69, "3 eV": 0.22, "5 eV": 1.2}, "colour_CIELAB": {"L*": 30, "a*": 1, "b*": -1, "C*": 2}, "sunlight_absorbed_by_an_opaque_piece_percent": 82, "daylight_through_a_10_nm_film_percent": 91, "width_of_hyperbolic_range_eV": 0.0, "absorption_of_a_small_sphere_in_water_um2_per_um3": {"400 to 700 nm": 3.5, "700 to 1350 nm": 13}, "mean_interband_ε2_from_800_to_2500_nm": 3.5}, "structure": {"cell": {"a": 6.326, "c": 5.848}, "sites": [["Ag", "1a", 0, 0, 0], ["Mn", "2d", "1/3", "2/3", 0.5], ["Cl", "6k", 0.3464, 0, 0.2609]], "relaxed_in": "r²SCAN+U (U = 1.7 eV on Mn)", "starting_structure": "a calculated one from the Alexandria database"}, "ground_state": {"method": "r²SCAN+U", "program": "dft", "energy_above_hull_meV_per_atom": 13, "magnetic_order": "ferromagnetic"}, "notes_on_the_results": {"notes": ["The free electrons' plasma energy is 1.46 eV (1.4 across c and 1.6 along c). The plasmon is given for light polarised along c, where the crystal conducts best. With the transitions between bands, the lowest plasmon lies at 1.24 eV, where that polarisation's ε₁ rises through zero and ε₂, with the free electrons' part, is 2.0. By axis, the lowest plasmons are: 1.02 eV across c and 1.24 eV along c.", "Up to 8 eV, the mean ε₂ of the transitions between bands has local peaks of 2.4 at 1.3 eV, 0.90 at 2.2 eV and 2.9 at 5.6 eV. For light polarised along c, the ε₂ of the transitions between bands is already over 1 at 0.3 eV, the lowest energy that is looked at, so no onset is given. But it falls under 1 higher up. Counting only energies below 5 eV, it stays there longest from 1.55 eV, and that stretch ends at 4.53 eV. It is over 1 at the plasmon, so no clear window, in which it would stay under 1, opens there.", "At 633 nm, depending on the polarisation, it reflects 7% across c and 3% along c, a contrast of 4 points.", "Between 0.5 and 5 eV, a small sphere of it in water absorbs with its most prominent peak at 0.87 eV, where its cross-section for each volume is 55 μm² per μm³ and ε is −3.2 + 1.3i for the polarisation that absorbs most. The sphere's plasmon needs ε₁ near −3.5 and a small ε₂.", "From 1.03 eV to 1.23 eV, ε₁ is negative for one polarisation and positive for another, and that is the widest of several such stretches. But to count as hyperbolic it has to be larger in size than ε₂ in both, and no such range is 0.05 eV wide. Within that stretch it comes nearest at 1.11 eV, where ε is 0.99 + 1.7i across c and −0.86 + 1.6i along c.", "The remaining notes are on the crystal's structure and ground state.", "The Mn ions lie on a symmetry axis and, by a rough count from the net moment, may have their d level partly filled. Uniform strains that split it led to no clearly lower state, but no run started from a Jahn–Teller distortion that alternates from ion to ion. So r²SCAN+U could have missed a gap that needs such a distortion, or an order of the orbitals or charges.", "The crystal comes out as a metal with its U, which suits insulators: a U favours moments, and an order of charges or orbitals that would open a gap can be missed."]}, "run_times": {"this_property": ["r²SCAN+U single point with independent-particle optics (9 atoms, 576 k-points, 119 bands, k·p interpolation between the k-points, spin-polarised): 37 s on 16 vCPUs (Intel Xeon)."]}}